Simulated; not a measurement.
{"formula": "Rb2TlCd2F7", "space_group": "I4/mmm", "property": "Bader charges", "method": {"name": "r²SCAN, with Bader's analysis of the density", "program": "our DFT code", "known_error": "In our tests on over 100 crystals, our DFT code's and VASP's mean charges of an element differed by 0.01 e in the median, and by about 0.3 e at most, in perchlorates, where our DFT code's match a calculation with all the electrons."}, "notes": ["A Bader charge is not an oxidation state: in a salt it's usually smaller, and in an alloy it also counts how the atoms share the space.", "Our own script averages the atoms' charges, and gives any maximum of the density on a bond between two like atoms of a non-metal or metalloid to those atoms.", "The values leave out spin–orbit coupling.", "The remaining notes are on the crystal's structure and ground state.", "Without spin–orbit coupling, the gap in r²SCAN of a halide of Tl or Pb is typically about 10% too narrow."], "values": {"mean_charges_e": {"Rb": 0.9, "Tl": 0.89, "Cd": 1.48, "F": -0.81}, "mean_basin_volumes_Å3": {"Rb": 26.4, "Tl": 28.3, "Cd": 13.5, "F": 15.7}}, "structure": {"cell": {"a": 4.414, "c": 22.635}, "sites": [["Rb", "4e", 0, 0, 0.1845], ["Tl", "2a", 0, 0, 0], ["Cd", "4e", 0, 0, 0.4022], ["F", "2b", 0, 0, 0.5], ["F", "4e", 0, 0, 0.305], ["F", "8g", 0, 0.5, 0.096]], "relaxed_in": "r²SCAN", "starting_structure": "a calculated one from the Alexandria database"}, "ground_state": {"method": "r²SCAN", "program": "our DFT code", "energy_above_hull_meV_per_atom": 22, "magnetic_order": "none"}, "run_times": {"this_property": ["Our DFT code, r²SCAN single point with Bader charges (12 atoms, 243 k-points): 20 s on 4 vCPUs (Intel Xeon)."]}}